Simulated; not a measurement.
{"series": "H that takes the H off one passivated site (at H111, a dangling bond on Si, backed by two Si and one O) in a stack of SiO₂ on Si(001) (model 3), by that H", "what_changes": "that H", "about": "These values are gathered from the members' own records, and the series may have further members that aren't given here. A pair of members is compared in the methods that have both. The methods disagree on it if two put it in opposite orders, each by more than any stated margin, and it's otherwise too close to tell if one is within that margin. Signs are counted likewise. A percentage is null where the mean size is within the margin. Agreement between methods doesn't show that they're right.", "quantities": [{"quantity": "the barrier from the start, in eV", "methods_and_checks": ["Plane-wave PAW DFT, with waves that fade out about a cutoff of 510 eV and end at 561, the one k-point (¼, ¼, ¼) and 0.01 eV of Gaussian smearing. A learned potential proposed each route, and r²SCAN and HSE06 each relaxed its ends and its elastic band, unless a member's note says otherwise. The other hybrids are single points on HSE06's path, and the other functionals on r²SCAN's. Each member has its own lowest route, so the partner atoms can differ, as well as what the series changes. A route has a start and an end. Each is this route's own local minimum, with the reactants or the products side by side, and their lowest form can lie well under it. A site alone was relaxed once from the clean stack's structure, with no search for lower forms. Against 10 measured activation energies of H₂'s reaction with dangling bonds and of the H's loss, with zero-point terms, HSE06 was 0.35 eV off on average (16% of their size). That missed our marks, but beat predicting no change between like cases. The others' mean misses were: HISS 0.36 eV (17%), r²SCAN 0.39 eV (18%). At the Si and Ge of a channel, its barriers counted from H₂ in the gas were on average 0.33 eV too low (21%), and its energies to free an H atom 0.48 eV too high (18%). Some of the measured barriers count from H₂ dissolved in the oxide, which could move that first error by 0.1 eV (6%) either way. Those are all in Si, SiGe, SiC or SiO₂, and no other material's, passivant's or step's energy was checked. For SiO₂ on Si(001) (model 3), the HSE06 barrier for holes from Si into amorphous SiO₂, as a mean over its interfaces, is 0.69 eV (15%) under the median of 4 laboratories' measurements. For SiO₂ on Si(001) (model 3), the HSE06 barrier for electrons from the valence edge of Si into amorphous SiO₂, as a mean over its interfaces, is 0.55 eV (13%) under the median of 2 laboratories' measurements. On SiO₂ on Si(001) (model 3): The disorder of so small a cell leaves a built-in field of about 0.5 V/nm in the film, in HSE06, which shifts its levels with depth."], "members": [{"member": "H in a bond of the channel, with the charge +1", "note": "The step is Si–H + H in a bond of the channel → bare Si + H₂, in a cell of charge +1. In HSE06 and r²SCAN the end's H₂ is stretched, so it is bound to the site and not free.", "HSE06": 1.1, "HISS": 1.35, "r²SCAN": 1.0}, {"member": "H in a bond of the channel, with the charge −1", "note": "The step is Si–H + H in a bond of the channel → bare Si + H₂, in a cell of charge −1. In HSE06 and r²SCAN H210 starts on Si2 alone, and not midway in a bond. In HSE06 the path from the end has to climb at least 0.44 eV out of a well past the top, which is more than its barrier. So no rate is given that way. In HSE06 the path passes a well of at least 0.44 eV, so it is more than one step, and only one of its tops was climbed. In r²SCAN the path passes a well of at least 0.31 eV, so it is more than one step, and only one of its tops was climbed. In r²SCAN another route's end, with the products placed otherwise, lies 0.18 eV under this one's, so the barrier from there is that much higher.", "HSE06": 1.06, "HISS": 1.22, "r²SCAN": 1.0}, {"member": "a proton on an anion", "note": "The step is Si–H + H on an anion → bare Si + H₂, in a cell of charge +1. In HSE06 and r²SCAN the end's H₂ is stretched, so it is bound to the site and not free.", "HSE06": 0.21, "HISS": 0.27, "r²SCAN": 0.15}], "agreement": {"margin": 0.05, "all methods": {"on_each_member's_sign": {"agree": 3, "disagree": 0}, "on_each_pair's_order": {"agree": 2, "disagree": 0, "too_close_to_tell": 1}}, "HISS against HSE06": {"on_each_member's_sign": {"agree": 3, "disagree": 0}, "on_each_pair's_order": {"agree": 2, "disagree": 0, "too_close_to_tell": 1}, "mean_difference": 0.157, "mean_absolute_difference_as_percent_of_the_mean_size": 19.8, "mean_absolute_difference_in_changes_between_members_as_percent_of_their_mean_size": 21.3}, "r²SCAN against HSE06": {"on_each_member's_sign": {"agree": 3, "disagree": 0}, "on_each_pair's_order": {"agree": 2, "disagree": 0, "too_close_to_tell": 1}, "mean_difference": -0.0733, "mean_absolute_difference_as_percent_of_the_mean_size": 9.3, "mean_absolute_difference_in_changes_between_members_as_percent_of_their_mean_size": 4.5}}}, {"quantity": "the reverse barrier, in eV", "methods_and_checks": ["Plane-wave PAW DFT, with waves that fade out about a cutoff of 510 eV and end at 561, the one k-point (¼, ¼, ¼) and 0.01 eV of Gaussian smearing. A learned potential proposed each route, and r²SCAN and HSE06 each relaxed its ends and its elastic band, unless a member's note says otherwise. The other hybrids are single points on HSE06's path, and the other functionals on r²SCAN's. Each member has its own lowest route, so the partner atoms can differ, as well as what the series changes. A route has a start and an end. Each is this route's own local minimum, with the reactants or the products side by side, and their lowest form can lie well under it. A site alone was relaxed once from the clean stack's structure, with no search for lower forms. Against 10 measured activation energies of H₂'s reaction with dangling bonds and of the H's loss, with zero-point terms, HSE06 was 0.35 eV off on average (16% of their size). That missed our marks, but beat predicting no change between like cases. The others' mean misses were: HISS 0.36 eV (17%), r²SCAN 0.39 eV (18%). At the Si and Ge of a channel, its barriers counted from H₂ in the gas were on average 0.33 eV too low (21%), and its energies to free an H atom 0.48 eV too high (18%). Some of the measured barriers count from H₂ dissolved in the oxide, which could move that first error by 0.1 eV (6%) either way. Those are all in Si, SiGe, SiC or SiO₂, and no other material's, passivant's or step's energy was checked. For SiO₂ on Si(001) (model 3), the HSE06 barrier for holes from Si into amorphous SiO₂, as a mean over its interfaces, is 0.69 eV (15%) under the median of 4 laboratories' measurements. For SiO₂ on Si(001) (model 3), the HSE06 barrier for electrons from the valence edge of Si into amorphous SiO₂, as a mean over its interfaces, is 0.55 eV (13%) under the median of 2 laboratories' measurements. On SiO₂ on Si(001) (model 3): The disorder of so small a cell leaves a built-in field of about 0.5 V/nm in the film, in HSE06, which shifts its levels with depth."], "members": [{"member": "H in a bond of the channel, with the charge +1", "note": "The step is Si–H + H in a bond of the channel → bare Si + H₂, in a cell of charge +1. In HSE06 and r²SCAN the end's H₂ is stretched, so it is bound to the site and not free.", "HSE06": 0.73, "HISS": 0.9, "r²SCAN": 0.57}, {"member": "H in a bond of the channel, with the charge −1", "note": "The step is Si–H + H in a bond of the channel → bare Si + H₂, in a cell of charge −1. In HSE06 and r²SCAN H210 starts on Si2 alone, and not midway in a bond. In HSE06 the path from the end has to climb at least 0.44 eV out of a well past the top, which is more than its barrier. So no rate is given that way. In HSE06 the path passes a well of at least 0.44 eV, so it is more than one step, and only one of its tops was climbed. In r²SCAN the path passes a well of at least 0.31 eV, so it is more than one step, and only one of its tops was climbed. In r²SCAN another route's end, with the products placed otherwise, lies 0.18 eV under this one's, so the barrier from there is that much higher.", "HSE06": 0.19, "HISS": 0.26, "r²SCAN": 0.14}, {"member": "a proton on an anion", "note": "The step is Si–H + H on an anion → bare Si + H₂, in a cell of charge +1. In HSE06 and r²SCAN the end's H₂ is stretched, so it is bound to the site and not free.", "HSE06": 0.06, "HISS": 0.08, "r²SCAN": 0.06}], "agreement": {"margin": 0.05, "all methods": {"on_each_member's_sign": {"agree": 3, "disagree": 0}, "on_each_pair's_order": {"agree": 3, "disagree": 0}}, "HISS against HSE06": {"on_each_member's_sign": {"agree": 3, "disagree": 0}, "on_each_pair's_order": {"agree": 3, "disagree": 0}, "mean_difference": 0.0867, "mean_absolute_difference_as_percent_of_the_mean_size": 26.5, "mean_absolute_difference_in_changes_between_members_as_percent_of_their_mean_size": 22.4}, "r²SCAN against HSE06": {"on_each_member's_sign": {"agree": 3, "disagree": 0}, "on_each_pair's_order": {"agree": 3, "disagree": 0}, "mean_difference": -0.07, "mean_absolute_difference_as_percent_of_the_mean_size": 21.4, "mean_absolute_difference_in_changes_between_members_as_percent_of_their_mean_size": 23.9}}}, {"quantity": "the reaction energy, in eV", "methods_and_checks": ["Plane-wave PAW DFT, with waves that fade out about a cutoff of 510 eV and end at 561, the one k-point (¼, ¼, ¼) and 0.01 eV of Gaussian smearing. A learned potential proposed each route, and r²SCAN and HSE06 each relaxed its ends and its elastic band, unless a member's note says otherwise. The other hybrids are single points on HSE06's path, and the other functionals on r²SCAN's. Each member has its own lowest route, so the partner atoms can differ, as well as what the series changes. A route has a start and an end. Each is this route's own local minimum, with the reactants or the products side by side, and their lowest form can lie well under it. A site alone was relaxed once from the clean stack's structure, with no search for lower forms. Against 10 measured activation energies of H₂'s reaction with dangling bonds and of the H's loss, with zero-point terms, HSE06 was 0.35 eV off on average (16% of their size). That missed our marks, but beat predicting no change between like cases. The others' mean misses were: HISS 0.36 eV (17%), r²SCAN 0.39 eV (18%). At the Si and Ge of a channel, its barriers counted from H₂ in the gas were on average 0.33 eV too low (21%), and its energies to free an H atom 0.48 eV too high (18%). Some of the measured barriers count from H₂ dissolved in the oxide, which could move that first error by 0.1 eV (6%) either way. Those are all in Si, SiGe, SiC or SiO₂, and no other material's, passivant's or step's energy was checked. For SiO₂ on Si(001) (model 3), the HSE06 barrier for holes from Si into amorphous SiO₂, as a mean over its interfaces, is 0.69 eV (15%) under the median of 4 laboratories' measurements. For SiO₂ on Si(001) (model 3), the HSE06 barrier for electrons from the valence edge of Si into amorphous SiO₂, as a mean over its interfaces, is 0.55 eV (13%) under the median of 2 laboratories' measurements. On SiO₂ on Si(001) (model 3): The disorder of so small a cell leaves a built-in field of about 0.5 V/nm in the film, in HSE06, which shifts its levels with depth."], "members": [{"member": "H in a bond of the channel, with the charge +1", "note": "The step is Si–H + H in a bond of the channel → bare Si + H₂, in a cell of charge +1. In HSE06 and r²SCAN the end's H₂ is stretched, so it is bound to the site and not free.", "HSE06": 0.38, "HISS": 0.45, "r²SCAN": 0.43}, {"member": "H in a bond of the channel, with the charge −1", "note": "The step is Si–H + H in a bond of the channel → bare Si + H₂, in a cell of charge −1. In HSE06 and r²SCAN H210 starts on Si2 alone, and not midway in a bond. In HSE06 the path from the end has to climb at least 0.44 eV out of a well past the top, which is more than its barrier. So no rate is given that way. In HSE06 the path passes a well of at least 0.44 eV, so it is more than one step, and only one of its tops was climbed. In r²SCAN the path passes a well of at least 0.31 eV, so it is more than one step, and only one of its tops was climbed. In r²SCAN another route's end, with the products placed otherwise, lies 0.18 eV under this one's, so the barrier from there is that much higher.", "HSE06": 0.87, "HISS": 0.96, "r²SCAN": 0.86}, {"member": "a proton on an anion", "note": "The step is Si–H + H on an anion → bare Si + H₂, in a cell of charge +1. In HSE06 and r²SCAN the end's H₂ is stretched, so it is bound to the site and not free.", "HSE06": 0.15, "HISS": 0.19, "r²SCAN": 0.09}], "agreement": {"margin": 0.05, "all methods": {"on_each_member's_sign": {"agree": 3, "disagree": 0}, "on_each_pair's_order": {"agree": 3, "disagree": 0}}, "HISS against HSE06": {"on_each_member's_sign": {"agree": 3, "disagree": 0}, "on_each_pair's_order": {"agree": 3, "disagree": 0}, "mean_difference": 0.0667, "mean_absolute_difference_as_percent_of_the_mean_size": 14.3, "mean_absolute_difference_in_changes_between_members_as_percent_of_their_mean_size": 6.9}, "r²SCAN against HSE06": {"on_each_member's_sign": {"agree": 3, "disagree": 0}, "on_each_pair's_order": {"agree": 3, "disagree": 0}, "mean_difference": -0.00667, "mean_absolute_difference_as_percent_of_the_mean_size": 8.6, "mean_absolute_difference_in_changes_between_members_as_percent_of_their_mean_size": 15.3}}}]}